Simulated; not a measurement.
{"formula": "HfTiCSb", "space_group": "P-6m2", "property": "optical response and colour of a metal", "method": {"name": "r²SCAN", "program": "dft", "known_error": "In our tests on 21 metals, its reflectance near 633 nm missed the measured one by 4 percentage points in the median, but by 19 to 28 in copper, TiN and AuAl₂, and in an earlier test by 38 in VN."}, "notes": ["The spectrum is that of independent particles, without local fields or spin–orbit coupling. The free electrons' damping isn't calculated, but taken as 0.1 eV. The transitions between bands are smeared by 0.1 eV, and their lifetimes, which would smooth peaks and dips, are left out.", "A reflectance is a flat surface's at normal incidence, and the colour is that of its mirror reflection in daylight. They and ε are means over polarisations. The film is free-standing and has that mean ε, and the sunlight is AM1.5G. The sphere is far smaller than the wavelength, and a value for a range is a mean over photon energy. The dip is the lowest clear local minimum from 390 to 750 nm, and its place is only rough.", "The lowest plasmon is taken as the first energy at which ε₁ rises through zero with an ε₂ under 2, or under 5 if that zero is sharp. The strongest peak of energy loss can lie far higher. Over 8 eV ε₁ often grazes zero, so the plasmon can be many eV wide, and another zero could have counted. Its energy hasn't been tested against measurement."], "values": {"unscreened_plasma_energy_of_free_electrons_eV": 4.75, "least_unscreened_plasma_energy_over_polarisations_eV": 3.58, "polarisation_of_plasmon_and_onset": "across c", "lowest_plasmon_eV": 19.17, "interband_onset_eV": null, "reflectance_percent": {"450 nm": 40, "550 nm": 56, "633 nm": 56, "650 nm": 56}, "permittivity_at_633_nm": {"ε1": -3.4, "ε2": 20}, "dip_in_reflectance": {"wavelength_nm": 420, "reflectance_percent": 38}, "interband_ε2": {"0.5 eV": 48, "0.75 eV": 34, "1 eV": 29, "1.25 eV": 26, "1.5 eV": 27, "2 eV": 19, "3 eV": 10, "5 eV": 12}, "plasmonic_quality_−ε1/ε2_at_633_nm": 0.17, "colour_CIELAB": {"L*": 78, "a*": -1, "b*": 14, "C*": 14}, "sunlight_absorbed_by_an_opaque_piece_percent": 43, "daylight_through_a_10_nm_film_percent": 30, "width_of_hyperbolic_range_eV": 0.0, "absorption_of_a_small_sphere_in_water_um2_per_um3": {"400 to 700 nm": 18, "700 to 1350 nm": 5.5}, "mean_interband_ε2_from_800_to_2500_nm": 31}, "structure": {"cell": {"a": 3.336, "c": 13.399}, "sites": [["Hf", "2g", 0, 0, 0.3292], ["Ti", "2h", "1/3", "2/3", 0.1591], ["C", "2i", "2/3", "1/3", 0.2393], ["Sb", "1a", 0, 0, 0], ["Sb", "1d", "1/3", "2/3", 0.5]], "relaxed_in": "r²SCAN", "starting_structure": "a calculated one from the Open Quantum Materials Database"}, "ground_state": {"method": "r²SCAN", "program": "dft", "energy_above_hull_meV_per_atom": 42, "magnetic_order": "none"}, "notes_on_the_results": {"notes": ["The free electrons' plasma energy is 4.75 eV (5.2 across c and 3.6 along c). The plasmon is given for light polarised across c, where the crystal conducts best. That polarisation's ε₁ first rises through zero at 2.60 eV, but with an ε₂ of 11 that is too damped to count as a plasmon. The lowest zero that is sharp, or has little loss, is the plasmon at 19.17 eV.", "Up to 8 eV, the mean ε₂ of the transitions between bands has a local peak of 14 at 4.2 eV. For light polarised across c, the ε₂ of the transitions between bands is already over 1 at 0.3 eV, the lowest energy that is looked at, so no onset is given. A clear window, in which it stays under 1 just above the plasmon, is looked for only where the plasmon lies under 5 eV.", "At 633 nm, by axis, ε is −6.7 + 23i across c and 3.3 + 14i along c. Depending on the polarisation, it reflects 62% across c and 44% along c, a contrast of 18 points.", "Between 0.5 and 5 eV, a small sphere of it in water absorbs with its most prominent peak at 2.72 eV, where its cross-section for each volume is 23 μm² per μm³ and ε is 1.8 + 9.5i for the polarisation that absorbs most. By 5 eV that cross-section has risen further, to 45. The sphere's plasmon needs ε₁ near −3.5 and a small ε₂.", "From 1.80 eV to 2.60 eV, ε₁ is negative for one polarisation and positive for another, and that is the widest of several such stretches. But to count as hyperbolic it has to be larger in size than ε₂ in both, and no such range is 0.05 eV wide. Within that stretch it comes nearest at 2.04 eV, where ε is −8.1 + 21i across c and 3.8 + 14i along c."]}, "run_times": {"this_property": ["r²SCAN single point with independent-particle optics (8 atoms, 676 k-points, 119 bands, k·p interpolation between the k-points): 2.1 min on 4 vCPUs (Intel Xeon)."]}}